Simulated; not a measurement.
{"formula": "LiCuO2", "space_group": "C2/m", "property": "refractive index and optical absorption", "method": {"name": "r²SCAN by independent particles, moved to HSE06's gap, without excitons, local fields, phonons or spin–orbit coupling", "program": "dft"}, "notes": ["The onsets share the error of HSE06's gap. In our one test on a compound with trivalent Cu, Ag or Au, the mixed-valent AgO, HSE06's gap was a few tenths of an eV narrower than the measured one, though it often overstates other metals' gaps between d levels.", "Coordinates of k are in the reciprocal axes of the conventional cell.", "The remaining notes are on the crystal's structure and ground state.", "A real form can lie above another if it is made at high pressure or temperature. DFT can also misrank two forms, as r²SCAN puts rutile above anatase, and hcp Co above bcc.", "In our tests on oxides and fluorides of Cu or Ag that is beyond divalent, the gap in r²SCAN was typically 45 to 65% narrower than HSE06's, which may itself be too wide."], "caution": "Some of these results are doubtful; see the notes after them.", "structure": {"cell": {"a": 5.722, "b": 2.693, "c": 5.53, "beta": 119.25}, "sites": [["Li", "2a", 0, 0, 0], ["Cu", "2c", 0, 0, 0.5], ["O", "4i", 0.4238, 0, 0.2493]], "relaxed_in": "r²SCAN", "starting_structure": "a calculated one from the Materials Project"}, "values": {"refractive_index_at_long_wavelengths": 2.34, "electronic_permittivity": 5.48, "refractive_index_at_589_nm": 2.53, "refractive_index_at_589_nm_by_polarisation": {"at 7° from a": 1.78, "nearly perpendicular to the ab plane": 2.71, "along b": 2.94}, "birefringence_at_long_wavelengths": 0.964, "birefringence_at_589_nm": 1.166, "abbe_number": null, "onset_of_direct_absorption_at_1_per_μm_eV": 2.83, "onset_above_band_gap_eV": 0.5, "onset_of_direct_absorption_at_10_per_μm_eV": 3.18, "direct_absorption_at_589_nm_per_μm": 0, "efficiency_of_an_ideal_solar_cell_0.5_μm_thick_by_direct_absorption_percent": 5.2}, "ground_state": {"method": "r²SCAN", "program": "dft", "energy_above_hull_meV_per_atom": 26, "magnetic_order": "none"}, "notes_on_the_results": {"notes": ["The shift to HSE06's gap, of 1.68 eV, is probably set by d or f levels. It would then be false for the other transitions, and this spectrum far from the real one.", "Every transition is moved up by 1.68 eV, which makes the least direct gap 2.81 eV, as in HSE06. The band gap in HSE06 is 2.32 eV, and without phonons nothing is absorbed between the two.", "The transition across r²SCAN's least direct gap, at a point near k = (0.03, 0.34, 0.48), is weak: its Kane energy 2|p|²/m is 0.05 eV, as a mean over polarisations. The first transition at that point whose mean Kane energy is 1 eV or more lies 2.05 eV higher.", "Some polarisation reaches 1 per μm at 2.81 eV, and at 3.03 eV all of them do, a spread of 0.22 eV. The first polarisation lies along b and the last at 29° from a, 90° apart.", "Up to 10 eV, the mean ε₂, smoothed, has peaks of 12 at 4.5 eV and 4.0 at 6.6 eV.", "The mean index rises by 0.1871 from 656 to 486 nm, for an Abbe number of 8.2, which doesn't count, since with phonons the crystal would absorb some of that light across its indirect gap.", "Sunlight (AM1.5G) offers 8.6 mA/cm² above the band gap of 2.32 eV, of which a film 500 nm thick on a mirror, with no reflection at its front, absorbs 2.8 by direct transitions. With only the radiative loss of a perfect absorber with that gap, a film's efficiency would be 5.2%. With so indirect a gap a real film also absorbs with a phonon's help, as silicon does, and could be far more efficient. That is as uncertain as the absorption near the edge.", "The shift exceeds the gap that it corrects, so the strength of the absorption near the edge is uncertain.", "If this gap lies between the filled and the empty d levels of Cu, HSE06 may overstate it, since in pyrite it sets such levels over 1 eV farther apart than GW does (Zhang and Jiang, 2021, Front. Chem. 9, 747972). The onsets would then be too high, and the index too low.", "In hindsight, the test on AgO probably shows no error of HSE06's.", "The remaining notes are on the crystal's structure and ground state.", "The crystal lies 26 meV per atom above another structure of this formula, one from OQMD in space group P2_1/c."], "on_the_method": {"known_error": "In our test on pyrite, in which so large a shift was set by d levels, this method put the edge of absorption over 1 eV too high."}}, "run_times": {"this_property": ["HSE06 single point with band energies (4 atoms, 450 k-points, bands at 10 k-points): 15 s on 16 vCPUs (AMD EPYC).", "r²SCAN single point with independent-particle optics, 2 runs (4 atoms, 882 k-points): 8 s (1 k-point for the optics, 6 empty bands) and 91 s (11 empty bands) on 4 vCPUs (AMD EPYC).", "Together these used 11 vCPU-minutes."]}}